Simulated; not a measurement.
{"formula": "NiTe", "space_group": "P4/nmm", "property": "magnetic ground state among collinear orders", "method": {"name": "r²SCAN+rVV10", "program": "dft", "known_error": "On metals of V to Ni other than oxides and halides in our tests, it told rightly whether a magnet has a net moment or is an antiferromagnet in 82 of 96, made strong magnets' net moments 14% too large on average, and gave moments to 13 of 22 that have no magnetic order. Its competing phases and elements may have used any of our builds. Put on one zero, their energies agreed within 0.13 meV per atom in nine of ten, but about one magnetic run in fifty ended in another state."}, "notes": ["The moments are spins alone, and a site's is that within a sphere whose radius is about 0.4 of its atom's shortest bond.", "The values with spin–orbit coupling rest on a further run, with no atom moved and the spins started along c. All the others leave it out.", "Plain r²SCAN's moments in the antiferromagnetic metals that we tested were about right where the measured ones are large, but 1 to 2 μB too high where those are about 2 μB or less. Plain r²SCAN also gives moments, small or large, to many metals that have no magnetic order."], "caution": "Some of these results are doubtful; see the notes after them.", "structure": {"origin_choice": 2, "cell": {"a": 3.705, "c": 6.048}, "sites": [["Ni", "2a", 0.75, 0.25, 0], ["Te", "2c", 0.25, 0.25, 0.2788]], "relaxed_in": "r²SCAN+rVV10", "starting_structure": "a calculated one from the Open Quantum Materials Database"}, "values": {"magnetic_order": "antiferromagnetic", "kind_of_order_is_decided_in_this_method": true, "net_moment_μB_per_formula_unit": 0.0, "site_moments_μB": {"Ni": [0.47, -0.47], "Te": [0.04, -0.04]}, "with_spin_orbit": {"sizes_of_spin_moments_μB": {"Ni": 0.42}}, "without_it_on_the_same_k_points": {"sizes_of_spin_moments_μB": {"Ni": 0.42}}, "list_of_orders": [{"order": "the ground state's order (spins opposed in none of the Ni–Ni pairs at 2.62 Å and all at 6.06 Å)", "energy_meV_per_magnetic_atom": -5.1}, {"order": "parallel spins", "energy_meV_per_magnetic_atom": 0}, {"order": "spins opposed in 1/4 of the Ni–Ni pairs at 2.62 Å and all at 6.06 Å (0.3 μB on Ni)", "energy_meV_per_magnetic_atom": 14.0}, {"order": "spins opposed in half of the Ni–Ni pairs at 2.62 Å and all at 6.06 Å (0.2 μB on Ni)", "energy_meV_per_magnetic_atom": 16.5}]}, "ground_state": {"method": "r²SCAN+rVV10", "program": "dft", "energy_above_hull_meV_per_atom": 38}, "notes_on_the_results": {"notes": ["By their coarse meshes of k-points, the list's energies can be several meV off.", "The crystal lies 38 meV per atom above another structure of this formula, one built by analogy with a form of NiSe, in space group R3m.", "Another structure of this formula, one from the Materials Project in space group R-3m, lies 12 meV per atom below the crystal.", "Spins are parallel out to 5.86 Å, and opposed in all of the Ni–Ni pairs at 6.05 Å and in all at 6.59 Å. The spins form alternating (001) layers, 6.0 Å apart. DFT often gives a metal weak moments that the real one lacks, so this one's may not be real.", "This is the lowest state found from 11 collinear starts. The list's distances and energies, per Ni, are from rougher runs with fewer k-points, on the structure relaxed from parallel spins. With the two compared states relaxed and with the full k-points, this state lies 9.2 meV per Ni below parallel spins. The list leaves out further states, from +17.1 up.", "The Ni ions lie on a symmetry axis and, by a rough count from the net moment, may have their d level partly filled, and no run started from a Jahn–Teller distortion that alternates from ion to ion. So r²SCAN+rVV10 could have missed a gap that needs such a distortion, or an order of the orbitals or charges."]}}